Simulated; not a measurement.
{"formula": "KMgAlBr6", "space_group": "P-31c", "property": "band gap", "method": {"name": "HSE06, without phonons or spin–orbit coupling, but for the values that name the coupling", "program": "dft"}, "structure": {"cell": {"a": 6.695, "c": 14.124}, "sites": [["K", "2b", 0, 0, 0], ["Mg", "2c", "1/3", "2/3", 0.25], ["Al", "2d", "2/3", "1/3", 0.25], ["Br", "12i", 0.0166, 0.3753, 0.6463]], "relaxed_in": "r²SCAN+rVV10", "starting_structure": "a calculated one from the Alexandria database"}, "values": {"band_gap_eV": 5.05, "gap_type": "indirect", "valence_top_at": "M", "conduction_bottom_at": "Γ", "least_direct_gap_eV": 5.11, "least_direct_gap_at": "Γ", "band_gap_with_spin_orbit_eV": 4.97}, "ground_state": {"method": "r²SCAN+rVV10", "program": "dft", "energy_above_hull_meV_per_atom": 68, "band_gap_eV": 4.47, "magnetic_order": "none"}, "notes_on_the_results": {"notes": ["The gap with spin–orbit coupling is HSE06's, less the 0.08 eV that the coupling takes from the gap in r²SCAN on this structure.", "In r²SCAN the coupling makes the gap direct."], "on_the_method": {"known_error": "In our tests on ten ionic halides to which it gave 4 to 6 eV, HSE06 was 1.1 to 2.6 eV narrower than the measured band gap."}}, "run_times": {"this_property": ["HSE06 single point with band energies (18 atoms, 12 k-points, bands at 3 k-points): 13 s on 16 vCPUs (AMD EPYC).", "r²SCAN single point, 2 runs (18 atoms): 5 s (32 k-points) and 6 s (75 k-points) on 4 vCPUs (AMD EPYC).", "r²SCAN single point with band energies (18 atoms, 32 k-points, bands at 29 k-points): 9 s on 16 vCPUs (Intel Xeon).", "r²SCAN single point with band energies (18 atoms, 32 k-points, bands at 9 k-points): 7 s on 4 vCPUs (AMD EPYC).", "r²SCAN+SOC single point with band energies (18 atoms, 32 k-points, with a search for the band edges over many further k-points): 7 s on 16 vCPUs (AMD EPYC).", "Together these used 8.9 vCPU-minutes.", "Of these, the runs added for a study of the band edges with spin–orbit coupling (methods run: r²SCAN, r²SCAN+SOC) used 5.5 vCPU-minutes.", "A calculation may also rest on runs that weren't added for it."]}}